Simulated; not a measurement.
{"formula": "K3CeF7", "space_group": "Cm", "property": "band gap", "method": {"name": "HSE06, without phonons or spin–orbit coupling, but for the values that name the coupling", "program": "dft", "known_error": "In our three tests on gaps that end in an empty f level, HSE06 without spin–orbit coupling lay 0 to 1.1 eV above the measured optical gap."}, "notes": ["The change that spin–orbit coupling makes to the gap is from HSE06 made self-consistent with it.", "Coordinates of k are in the reciprocal axes of the conventional cell."], "values": {"band_gap_eV": 5.17, "gap_type": "direct", "valence_top_at": "zone-boundary point k = (0, 0, 0.5)", "conduction_bottom_at": "zone-boundary point k = (0, 0, 0.5)", "least_direct_gap_eV": 5.17, "band_gap_with_spin_orbit_eV": 5.05, "least_direct_gap_with_spin_orbit_eV": 5.05}, "structure": {"cell": {"a": 8.677, "b": 8.267, "c": 7.091, "beta": 124.81}, "sites": [["K", "2a", 0, 0, 0], ["K", "4b", 0.0046, 0.2666, 0.522], ["Ce", "2a", 0.4556, 0, 0.9858], ["F", "2a", 0.1398, 0, 0.7567], ["F", "2a", 0.363, 0, 0.2222], ["F", "2a", 0.644, 0, 0.8668], ["F", "4b", 0.1343, 0.3105, 0.2391], ["F", "4b", 0.3699, 0.2223, 0.7725]], "relaxed_in": "r²SCAN", "starting_structure": "a calculated one from the Alexandria database"}, "ground_state": {"method": "r²SCAN", "program": "dft", "energy_above_hull_meV_per_atom": 5, "band_gap_eV": 3.32, "magnetic_order": "none"}, "notes_on_the_results": {"notes": ["The conduction bands are as low at the zone-boundary point k = (0.5, 0.5, 0), to within 0.01 eV."]}, "run_times": {"this_property": ["HSE06 single point with band energies (11 atoms, 32 k-points, bands at 3 k-points): 33 s on 16 vCPUs (AMD EPYC).", "r²SCAN+SOC single point with band energies (11 atoms, 32 k-points, with a search for the band edges over many further k-points): 12 s on 16 vCPUs (AMD EPYC).", "HSE06+SOC single point with band energies (11 atoms, 32 k-points, bands at 2 k-points): 3.2 min on 16 vCPUs (AMD EPYC).", "Together these used 63 vCPU-minutes."]}}